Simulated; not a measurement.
{"formula": "BaMg2Al2N4", "space_group": "Cm", "property": "relaxed structure and formation energy", "method": {"name": "r²SCAN", "program": "dft", "known_error": "On compounds other than oxides and halides in our tests, it missed measured formation enthalpies by 0.06 eV per atom and volumes by 1.6% on average. Its competing phases and elements may have used any of our builds. Put on one zero, their energies agreed within 0.13 meV per atom in nine of ten, but about one magnetic run in fifty ended in another state."}, "notes": ["A learned potential took the relaxation's first steps, and DFT finished it. No distortion of lower symmetry was looked for, except any that an order of spins or orbitals brings, so the crystal may be unstable against one.", "The hull is built from a list of measured and predicted phases of these elements, in the same method. Most of those were relaxed by a learned potential and then loosely by DFT, which in a few left the potential's cell as it was.", "A label such as Mg1 counts that element's sites, in the structure's order.", "The formation energy is relative to bcc Ba, hcp Mg, fcc Al and N₂ molecules.", "The gap in r²SCAN is typically 20 to 30% too narrow, by our tests."], "structure": {"cell": {"a": 11.581, "b": 3.387, "c": 8.254, "beta": 134.47}, "sites": [["Ba", "2a", 0, 0, 0], ["Mg", "2a", 0.1838, 0, 0.8214], ["Mg", "2a", 0.3785, 0, 0.5513], ["Al", "2a", 0.6459, 0, 0.4567], ["Al", "2a", 0.8155, 0, 0.1887], ["N", "2a", 0.2256, 0, 0.6176], ["N", "2a", 0.4151, 0, 0.2161], ["N", "2a", 0.6161, 0, 0.8714], ["N", "2a", 0.7601, 0, 0.357]], "relaxed_in": "r²SCAN", "before_relaxation": {"source": "a calculated one, made by putting other elements into a structure from the Materials Project or the Crystallography Open Database and relaxing it with the learned potential PET-OMat", "space_group": "Cm", "cell": {"a": 11.686, "b": 3.419, "c": 8.326, "beta": 134.49}, "sites": [["Ba", "2a", 0, 0, 0], ["Mg", "2a", 0.1836, 0, 0.8209], ["Mg", "2a", 0.378, 0, 0.5507], ["Al", "2a", 0.6448, 0, 0.4556], ["Al", "2a", 0.8144, 0, 0.1881], ["N", "2a", 0.2244, 0, 0.616], ["N", "2a", 0.4143, 0, 0.2173], ["N", "2a", 0.6155, 0, 0.8708], ["N", "2a", 0.7596, 0, 0.3566]]}}, "values": {"formation_energy_eV_per_atom": -1.204, "energy_above_hull_meV_per_atom": 6, "cohesive_energy_eV_per_atom": 4.74, "band_gap_eV": 2.65, "gap_is_direct": false, "least_direct_gap_eV": 2.88, "density_g_per_cm3": 4.25, "volume_Å3_per_atom": 12.83, "magnetic_order": "none", "dimensions_of_bonding": 3, "is_polar": true, "nearest_neighbours_Å": {"Al–N": 1.89, "Mg–N": 2.03, "Ba–N": 2.79}, "neighbours": {"Ba": "8 N at 2.79 to 3.08 Å [BaN₈ cube]", "Mg1": "4 N (2 at 2.03, 1 at 2.05 and 1 at 2.36 Å) [MgN₄, with angles of 87, 113, 116 and 121°]", "Mg2": "4 N (2 at 2.06, 1 at 2.09 and 1 at 2.19 Å) [MgN₄, with angles of 89, 105, 111 and 124°]", "Al1 and Al2": "4 N at 1.89 to 1.99 Å [AlN₄ tetrahedron, angles 99 to 122°]", "N1": "2 Al at 1.94 Å, 2 Mg at 2.05 and 2.19 Å and 2 Ba at 2.98 Å", "N2": "3 Al (1 at 1.91 and 2 at 1.97 Å), 1 Mg at 2.36 Å and 2 Ba at 3.08 Å", "N3": "1 Al at 1.93 Å, 3 Mg (2 at 2.03 and 1 at 2.09 Å) and 2 Ba at 2.79 Å", "N4": "2 Al at 1.89 and 1.99 Å, 2 Mg at 2.06 Å and 2 Ba at 2.86 Å"}, "shortest_distances_of_other_pairs_Å": {"Mg–Al": 2.79, "Mg–Mg": 3.05, "Al–Al": 3.25, "Ba–Al": 3.27, "Ba–Mg": 3.3, "Ba–Ba": 3.39}, "lowest_mixture_of_other_formulas": [{"formula": "Mg3N2", "space_group": "Ia-3", "share_of_atoms": 0.37, "formation_energy_eV_per_atom": -0.922, "structure_is_from": "the Materials Project"}, {"formula": "Ba3Al2N4", "space_group": "Pnna", "share_of_atoms": 0.333, "formation_energy_eV_per_atom": -1.123, "structure_is_from": "the Materials Project"}, {"formula": "AlN", "space_group": "P6_3mc", "share_of_atoms": 0.296, "formation_energy_eV_per_atom": -1.631, "structure_is_from": "the Materials Project"}], "energy_above_that_mixture_meV_per_atom": -5}, "notes_on_the_results": {"notes": ["Through its 8 N, Ba shares faces with 2 Ba, edges with 6 Mg and 6 Al, and corners with 4 Mg and 4 Al. Through its 4 N, each Mg shares edges with 3 Ba and 2 Al, and corners with 2 Ba, 5 Mg (Mg–N–Mg 96 to 154°) and 3 Al. Through its 4 N, each Al shares edges with 3 Ba and 2 Mg, and corners with 2 Ba, 3 Mg and 5 Al (Al–N–Al 114 to 166°).", "The crystal lies 6 meV per atom above another structure of this formula, one from our own calculations in space group P4/m. That structure has a formation energy of −1.210 eV per atom and 12.8 Å³ per atom, and is listed with 18 atoms in its primitive cell. On its own mesh of k-points, that structure's gap is 2.5 eV in r²SCAN.", "No moments survive from a start with parallel spins.", "The band gap is indirect, from a point near k = (0, 0.19, 0) to the zone-boundary point k = (1, 0, 0). The least direct gap lies at a point near k = (0.89, 0, −0.83). Here k is in the reciprocal axes of the conventional cell."]}, "run_times": {"relaxation_and_ground_state": ["The learned potential PET-MAD, first guess at the structure, which DFT may not use (9 atoms): 16 s on 4 vCPUs (Intel Xeon).", "r²SCAN single point, 2 runs (9 atoms): 9 s (81 k-points, spin-polarised) and 18 s (375 k-points) on 4 vCPUs (Intel Xeon 6975P-C).", "r²SCAN relaxation (9 atoms, 81 k-points, 5 steps): 8 s on 4 vCPUs (Intel Xeon 6975P-C).", "r²SCAN single point with band energies, 4 runs (9 atoms, 81 k-points): from 7 s (bands at 10 k-points) to 20 s (bands at 170 k-points) on 4 vCPUs (AMD EPYC), summing to 44 s.", "Together these used 6.3 vCPU-minutes."]}}